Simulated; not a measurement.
{"formula": "Ca6GaSn2", "space_group": "P-62m", "property": "electric field gradients and quadrupole couplings", "method": {"name": "r²SCAN", "program": "dft", "known_error": "In our tests on 74 crystals, 83 quadrupole couplings of various elements lay typically 10% from the measured ones, and within 25% four times in five, though small ones can be far off."}, "notes": ["The gradients are for atoms at rest. Vzz is the tensor's principal value of largest size. A coupling is the size of eQVzz/h, for the isotope's tabulated quadrupole moment Q (Stone, IAEA, INDC(NDS)-0833, 2021). A site's number counts its element's sites in the structure's order.", "Spin–orbit coupling is left out, which can move the gradients at and beside Sn. In our tests it moved some heavy elements' by next to nothing, and Bi's in Bi₂Se₃ by over half."], "caution": "Some of these results are doubtful; see the notes after them.", "structure": {"cell": {"a": 8.495, "c": 4.513}, "sites": [["Ca", "3f", 0.4094, 0, 0], ["Ca", "3g", 0.7487, 0, 0.5], ["Ga", "1a", 0, 0, 0], ["Sn", "2d", "1/3", "2/3", 0.5]], "relaxed_in": "r²SCAN", "starting_structure": "a calculated one from the Alexandria database"}, "values": {"sites": {"Ca1": {"Vzz_1e21_V_per_m2": 1.74, "asymmetry": 0.59, "isotope": "43Ca", "quadrupole_coupling_size_MHz": 1.72, "highest_NQR_line_MHz": 0.355}, "Ca2": {"Vzz_1e21_V_per_m2": -1.78, "asymmetry": 0.28, "isotope": "43Ca", "quadrupole_coupling_size_MHz": 1.75, "highest_NQR_line_MHz": 0.373}, "Ga": {"Vzz_1e21_V_per_m2": 1.94, "asymmetry": 0.0, "Vzz_axis": "along c", "isotope": "69Ga", "quadrupole_coupling_size_MHz": 8.04, "highest_NQR_line_MHz": 4.02}, "Sn": {"Vzz_1e21_V_per_m2": 13.6, "asymmetry": 0.0}}}, "ground_state": {"method": "r²SCAN", "program": "dft", "energy_above_hull_meV_per_atom": 41, "magnetic_order": "none"}, "notes_on_the_results": {"notes": ["At Ga, a coarser mesh of k-points changes the gradient by 17%.", "By Löwdin's projections, Ga's p orbital along the axis of Vzz holds 0.93 electrons, and the two across it 1.11 each on average. These counts move charge from anions to cations, so they compare only between sites with like neighbours, and to about 0.03 electron. In our tests an imbalance of under 0.2 electron followed the gradient poorly.", "At Ca1, Ca2 and Sn, a coarser mesh of k-points may change the gradient by up to a quarter, or by 0.04 × 10²¹ V/m² where it is small."]}, "run_times": {"this_property": ["r²SCAN single point with electric field gradients (9 atoms, 1,800 k-points): 23 s on 16 vCPUs (AMD EPYC).", "r²SCAN single point with electric field gradients (9 atoms, 896 k-points): 43 s on 4 vCPUs (AMD EPYC).", "r²SCAN single point (9 atoms, 396 k-points): 34 s on 4 vCPUs (AMD EPYC).", "Together these used 11 vCPU-minutes."]}}